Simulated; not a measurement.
{"formula": "Ra2MgPtO6", "space_group": "Fm-3m", "property": "relaxed structure and formation energy", "method": {"name": "r²SCAN", "program": "our DFT code", "known_error": "On oxides and halides in our tests, it missed measured formation enthalpies by 0.07 eV per atom and volumes by 1% on average."}, "notes": ["A learned potential took the relaxation's first steps, and DFT finished it. No distortion of lower symmetry was looked for, except any that an order of spins or orbitals brings, so the crystal may be unstable against one.", "The values with spin–orbit coupling rest on a further run, with no atom moved and the spins started along c. All the others leave it out. In our tests on six compounds, our DFT code and VASP differed by 0.01 eV per atom on average in the coupling's effect on the formation energy.", "The hull is built from a list of measured and predicted phases of these elements, in the same method. Most of those were relaxed by a learned potential and then loosely by DFT, which in a few left the potential's cell as it was.", "In our tests the cohesive energies of 22 transition metals missed by 0.4 eV per atom on average, and a compound carries its elements' errors in proportion.", "The states at the Fermi level are averaged over about 0.1 eV.", "The formation energy is relative to bcc Ra, hcp Mg, fcc Pt and O₂ molecules.", "Our list of phases has no other structure of this formula, so none was compared.", "Nearly all the compounds of Ra from which the hull is built are copies of like elements' compounds, so a missing competing phase is likelier than usual.", "Radium has no stable isotope, so this crystal is radioactive.", "Without a U, r²SCAN can turn an insulating oxide or halide with moments into a metal.", "The magnetic orders were compared without spin–orbit coupling, which is strong on Pt, and can change which is lowest.", "r²SCAN can give a metal moments that are too large, or that the real one lacks, and can choose the wrong order."], "caution": "Some of these results are doubtful; see the notes after them.", "values": {"formation_energy_eV_per_atom": -2.009, "energy_above_hull_meV_per_atom": 11, "cohesive_energy_eV_per_atom": 4.75, "band_gap_eV": 0.0, "states_at_fermi_level_per_eV_per_atom": 0.23, "unenhanced_sommerfeld_coefficient_mJ_per_K2_per_mol_of_atoms": 0.55, "density_g_per_cm3": 9.2, "volume_Å3_per_atom": 13.85, "magnetic_order": "ferromagnetic", "kind_of_order_is_decided_in_this_method": true, "net_moment_μB_per_formula_unit": 2.0, "formation_energy_with_spin_orbit_eV_per_atom": -2.024, "band_gap_with_spin_orbit_eV": 0.0, "states_at_fermi_level_with_spin_orbit_per_eV_per_atom": 0.23, "dimensions_of_bonding": 3, "is_polar": false, "nearest_neighbours_Å": {"Pt–O": 1.97, "Mg–O": 2.13, "Ra–O": 2.9}, "neighbours": {"Ra": "12 O at 2.90 Å [RaO₁₂ cuboctahedron]", "Mg": "6 O at 2.13 Å [MgO₆ octahedron]", "Pt": "6 O at 1.97 Å [PtO₆ octahedron]", "O": "1 Pt at 1.97 Å, 1 Mg at 2.13 Å and 4 Ra at 2.90 Å"}, "shortest_distances_of_other_pairs_Å": {"Ra–Mg": 3.56, "Ra–Pt": 3.56}, "lowest_mixture_of_other_formulas": [{"formula": "RaPtO3", "space_group": "P6_3mc", "share_of_atoms": 0.5, "formation_energy_eV_per_atom": -1.671, "structure_is_by_analogy": true}, {"formula": "RaO2", "space_group": "I4/mmm", "share_of_atoms": 0.3, "formation_energy_eV_per_atom": -1.966, "structure_is_by_analogy": true}, {"formula": "MgO", "space_group": "Fm-3m", "share_of_atoms": 0.2, "formation_energy_eV_per_atom": -2.973, "structure_is_from": "the Materials Project"}], "energy_above_that_mixture_meV_per_atom": 11}, "structure": {"cell": {"a": 8.212}, "sites": [["Ra", "8c", 0.25, 0.25, 0.25], ["Mg", "4a", 0, 0, 0], ["Pt", "4b", 0.5, 0.5, 0.5], ["O", "24e", 0.2596, 0, 0]], "relaxed_in": "r²SCAN", "before_relaxation": {"source": "a guess, made by putting other elements into another crystal's structure, with its cell estimated from like compounds, by learned potentials and a fit to DFT's volumes", "space_group": "Fm-3m", "cell": {"a": 8.203}, "sites": [["Ra", "8c", 0.25, 0.25, 0.25], ["Mg", "4a", 0, 0, 0], ["Pt", "4b", 0.5, 0.5, 0.5], ["O", "24e", 0.2557, 0, 0]]}}, "notes_on_the_results": {"notes": ["Through its 12 O, Ra shares faces with 6 Ra, 4 Mg and 4 Pt, and corners with 12 Ra. Through its 6 O, Mg shares faces with 8 Ra, and corners with 6 Pt. Through its 6 O, Pt shares faces with 8 Ra, and corners with 6 Mg.", "The relaxed crystal is itself among the listed phases, one built by analogy with a form of Ba₂MgPtO₆.", "It has no gap, as the valence and conduction bands overlap, by at least 0.31 eV.", "With spin–orbit coupling it has no gap, as the valence and conduction bands, of both spins together, overlap by at least 0.24 eV. Without it there is none, as they overlap by at least 0.31 eV. The two overlaps come from different k-points, so a change in them needn't all be the coupling's.", "By the formula's charges, its Pt has four 5d electrons, and in an octahedron spin–orbit coupling usually leaves such an ion with no moment (J = 0). So the real crystal may well have no moments on Pt, and no order of them. In our tests K₂OsBr₆ and Ba₂YIrO₆ kept their moments even with the coupling, though both are really non-magnetic (Warzanowski et al., doi:10.1103/PhysRevB.108.125120, 2023; and Hammerath et al., arXiv:1707.06027, 2017)."]}, "run_times": {"relaxation_and_ground_state": ["The learned potential PET-MAD, first guess at the structure, which DFT may not use (10 atoms): 12 s on 4 vCPUs (AMD EPYC).", "Our DFT code, r²SCAN single point, 13 runs: from 5 s (10 atoms, 6×6×6 k-mesh, light settings) to 1.9 min (20 atoms, 108 k-points, spin-polarised, light settings) on 4 vCPUs (Intel Xeon), summing to 8.4 min.", "Our DFT code, r²SCAN single point, 3 runs (spin-polarised): from 28 s (40 atoms, 64 k-points, light settings) to 98 s (40 atoms, 256 k-points) on 16 vCPUs, summing to 2.8 min.", "Our DFT code, r²SCAN relaxation, 4 runs (spin-polarised): from 26 s (10 atoms, 9×9×9 k-mesh, 2 steps) to 65 s (10 atoms, 7×7×7 k-mesh, 8 steps) on 16 vCPUs, summing to 3.2 min.", "Our DFT code, r²SCAN single point with band energies, 2 runs (10 atoms, 1,024 k-points, spin-polarised): 24 s (bands at 199 k-points) and 26 s (bands at 72 k-points) on 16 vCPUs (Intel Xeon).", "Our DFT code, r²SCAN single point with band energies, 3 runs (10 atoms, 1,024 k-points, spin-polarised): from 77 s (bands at 9 k-points) to 88 s (bands at 15 k-points) on 4 vCPUs (Intel Xeon), summing to 4.2 min.", "Our DFT code, r²SCAN single point with density of states (10 atoms, 5×5×5 k-mesh, 10×10×10 k-mesh for the density of states, spin-polarised): 32 s on 4 vCPUs (Intel Xeon).", "Our DFT code, r²SCAN+SOC single point with density of states (10 atoms, 5×5×5 k-mesh, 10×10×10 k-mesh for the density of states): 64 s on 16 vCPUs (Intel Xeon).", "Our DFT code, r²SCAN+SOC single point with band energies (10 atoms, 5×5×5 k-mesh, bands at 15 k-points): 2.6 min on 4 vCPUs (Intel Xeon).", "Together these used 3.2 vCPU-hours."]}}